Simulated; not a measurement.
{"film": "Ti5Si3", "face": "Ti₅Si₃(0001)", "precursor": "Ti(CH3)Cl3", "co_reactants": ["SiCl4", "H2"], "about": "A calculated cycle of thermal atomic layer deposition (ALD), in growth on one face of the film itself, so it says nothing of nucleation on another material. Its values are calculated, and use a measurement only where they say so. The precursor and the process may never have been tried, and volatility wasn't calculated. * marks an adsorbed species, (g) a gas and (s) a solid. Formulas show which atoms are joined, and no multiple bonds.", "caveat": "In rev-vdW-DF2's tests of this slab with Cl, CO and an adatom, a finer k-mesh than the energies' moved an energy of adsorption by up to 0.005 eV (0.2%), and more held layers by 0.08 eV (3.8%), where the percentages are of those energies' mean size. The moments lie in the slab's held underside, and the calculated crystal has none. They vary by a few μB a cell with the method and the k-mesh, at little cost in energy. r²SCAN+rVV10 would make the clean slab a stronger magnet, and 10 meV an atom lower than without spin, but that state isn't used.", "series": ["Thermal ALD on Ti₅Si₃(0001) with SiCl4 and then H2, in which the metal's precursor changes", "Thermal ALD on Ti₅Si₃(0001) from Ti(CH3)Cl3, in which the co-reactant changes", "Thermal ALD from Ti(CH3)Cl3 and SiCl4 and then H2, in which the film or its face changes"], "conditions": "Ti(CH3)Cl3 at 10 Pa for 2 s, then SiCl4 at 100 Pa for 10 s, then H2 at 100 Pa for 10 s, each followed by 5 s in vacuum.", "method": {"slab": "The slab was cut from the crystal at rev-vdW-DF2's lattice (a = 7.444, c = 5.105 Å), and is 7.7 Å thick, with its lowest 53% of atoms held and Si and Ti outermost. In rev-vdW-DF2 it had the lowest surface energy of 13 endings of 3 low-index faces that aren't polar, each in its smallest cell, at chemical potentials midway between those of the film's equilibria with its two neighbouring solids. It's a magnet in rev-vdW-DF2, with up to 0.3 μB on an atom, and the learned potentials that proposed its structures take no spin.", "dft": "Plane-wave PAW DFT in our DFT code. Each adsorbed fragment and each step was calculated alone on a slab about 11 to 14 Å wide. Learned potentials proposed poses and paths, and rev-vdW-DF2 gave the structures and the adsorbates' harmonic vibrations. r²SCAN+rVV10, optB88-vdW and RPBE are single points on those. optB88-vdW is close kin to rev-vdW-DF2, so their agreement shows little. RPBE has no dispersion, and can leave a molecule unbound on those structures, which acts as a false barrier to its landing, so its kinetics means little for bulky precursors. r²SCAN+rVV10 would make this slab a magnet, so for states with a moment it ran without spin, and rev-vdW-DF2's change with spin was added. ", "network": "The steps were listed by rule: the loss of each ligand, the scissions of small fragments, chosen transfers of H and of ligands, and the ways to volatile products. A step outside that list may be faster. A metal complex or silane that any of our cycles doses is taken only in the pose in which it lands, even where a step makes it on the face. Some have a form that is lower by 0.2 to about 2 eV, so such a step can be far too slow. No step here joins C* to C2*, which can matter. ", "rates": "Harmonic transition-state theory, on the adsorbates' own modes less a saddle's lowest, with those under 50 cm⁻¹ raised to that, and ideal gases with their full entropy. There's no tunnelling, and equivalent paths count once. Diffusion and a molecule's landing in its adsorbed state are assumed to have no barrier. An atom joins or leaves a solid, with no barrier, as a bare adatom. On a flat face a lone one usually lies well above the solid, so the last ligand may leave more easily at a real step or island. A metal atom can also do so with one of the face's O, as at a kink, and in a further run with one halogen. Either can give etching, which may or may not be real. Where DFT's layers of a compound film's own elements, or of Al or Zn, gather into islands, atoms also pass straight between those and the solids, which can speed etching as well as growth, though a step's values are a lone adatom's. Other atoms first have to leave theirs.", "simulation": "Our own mean-field rate equations, with 15 sites a nm² and nothing fitted to measurements, ran from the clean face for up to 100 cycles. Residues can go on building up for thousands, so even a growth that isn't marked as still changing may later fall, or stop. By-products never return, one with a metal, Si or B but no C or H leaves no faster than its vapour pressure in that functional allows (where it isn't also a reactant, and the calculated solids and 100 Pa of O2 can make it up; RPBE's is often many powers of ten above the others', and can give false etching), and the face keeps its structure. In a cycle, residues stay on top and block the face, and a solid that their chemical potentials favour is only noted. The precursor was also run by itself, on the steps that all its cycles on this face share, and once more with its metal's carbides, nitrides, oxides and phosphides free to grow and one atomic layer of the film within reach. Any carbon of its own can also become graphite, with no barrier, in a third such run, and in no other. In those three its own O, and its N except on a nitride, are crowded as its other fragments are. No other solid has a surface of its own, so the model can miss the growth of an oxide that ends a real window. The cycles ended sooner only where they repeated exactly, or were very slow to integrate. Any others are marked as still changing if their deposit varied by over 5% plus 0.005 atoms a nm² in the last 30, unless they swing. A swing's mean can depend on the time steps. The metal and each calculated compound of the film's two elements can grow, with no barrier to nucleation or to mixing, though a bare metal atom reaches a compound only through its pure solid, and one atomic layer of the earlier film can react in each cycle, or in the whole of a reactant's run by itself. Many windows rest on that depth. Si or B that nothing takes up stays adsorbed, so its dose limits itself by assumption. Bare foreign adatoms that are under 1e-20 a site name no solid, unless the face also holds islands of them, or bare carbon chains.", "crowding": "A fragment's binding weakens as in DFT's layers of it, or of one with the same two or more atoms other than H, and steeply beyond the densest, which a small cell can make too sharp for a large ligand. Any other, and NH3, is raised by the layer's spreading pressure times its van der Waals footprint, and if it's volatile by at most its binding. Any attraction in DFT's layers is left out, unless single atoms gather into islands. A gas with a calculated vapour pressure counts as volatile above 1e-4 Pa, a sharp switch that can itself start or stop the growth. Only this cycle's own layers lend their curves, so another cycle on this face may crowd the same fragment differently. A molecule that may lie on top of the layer takes almost no room, so one that evaporates slowly can pile up past a layer. A metal complex's saddle is raised as its reactants are, and any other by the mean of its two sides. There are no hydrogen bonds between unlike species, so NH3 and H2O are hindered too much. In 5678 of our rev-vdW-DF2 calculations of a fragment or a saddle in a layer of another, made after this rule was chosen, the mean rise was 0.52 eV, and 0.80 eV by this rule, whose mean error was 0.50 eV (77% of the rises' mean size). 40% of those layers were of O, CO, Cl or F, and 75% on pure metals. A full layer can jam, since a step's products need their whole size in it, which can give a false lack of growth. Growth can be very sensitive to those sizes: making one residue 7% smaller cut one cycle's a hundredfold, and giving fragments that differ only in H their own sizes, in place of one, moved some onsets by over 200 K, in several functionals alike. The model also assumes that H crowds only H, that bare metal atoms crowd only each other, that a co-reactant's own O, N, halogen, Si, B, Al or Zn species crowd only each other (but for O beside a halide or oxide precursor), and that all the rest crowd each other. In DFT's layers those groups do crowd each other. The assumption stands in for a real layer's defects and for reactions on top of it, so the groups' amounts can add up to more than a real face holds. One further run has a single group."}, "checks_against_measurements": ["This model missed our pass mark against published processes (70% of each outcome right, and temperatures within 50 K, better than guessing their median and 75% in order). So did an earlier version, whose cases guided its changes. It ran at its own doses, on flat faces, and is fitted to no case, but wasn't built blind to any. Growth counted, self-limited or not, at any temperature that the paper tried, unless one foreign solid stayed favoured. The figures are rev-vdW-DF2's. Its new cases are too few for a pass. Of 6 processes that grew the metal, it grew it in 3, but all of those are just old cases with one more dose. In 6 that grew an oxide or a nitride, it grew no metal, but nothing else either. For 7 precursors, its temperatures of decomposition were a mean 219 K from the published ones (42% of the absolute temperature; +162 K with its sign), or 120 K (23%; +40 K) if their carbon can become graphite, against 85 K for guessing their median. Many of the published ones are only upper bounds, and one is disputed. On the old cases, which are no test of the changes, it grew the metal in 19 of the 24 that did (RPBE in 4, and rev-vdW-DF2 in 2 if every adsorbate crowds every other), and wrongly in 3 of the 11 that didn't. It was off by 78 K (16%; +58 K) in 18 lowest reported temperatures of growth, against 47 K for guessing, and by 267 K (50%; +255 K) in 8 of decomposition, or 126 K (24%; +37 K) with graphite, against 86 K. Temperatures outside 50 to 650 °C count as those ends, and without graphite 9 of the 15 precursors didn't decompose below 650 °C. Most of the processes that grew the metal burn the ligands of Ru, Rh or Ir, and none confirms the model's growth from a chloride, or of a silicide or an aluminide.", "The model also missed our pass mark on published processes for Co, Cu, Ni, Pt, W and four nitrides, with no silicide or aluminide among them. They were listed beforehand, but the model was then changed after runs on closely related cycles, and a few weren't calculated. In rev-vdW-DF2 it grew the metal in 13 of 15 that did (7 if every adsorbate crowds every other, and 4 in RPBE), though two of those were only a Cu precursor's own decomposition. The count stayed at 13 until more of nitrogen's steps were added, which made it 14, but that came after these results had been seen, so the gain is no test. It grew the metal in just 2 of 12 more that had been set aside as poorer tests. It grew a conducting nitride in 2 of 10 that did, and only from 450 °C. Of 28 that gave an oxide, another nitride or nothing, it wrongly grew the conductor in 11 (4 with that crowding), and nothing in 14. With O₂ or O₃ as the only co-reactant, all 12 processes of Co, Cu, Ni and W really gave oxides, but it gave the metal in 7. It was off by a mean 122 K (23% of the absolute temperature; +89 K with its sign) in 11 lowest reported temperatures of growth, most of all on the nitrides, against 79 K for guessing their median. In 11 temperatures of decomposition, many only bounds and none on Cu or Ni, it was off by 264 K (51%; +264 K), or 135 K (26%; +84 K) with graphite, against 66 K. Those figures count as 650 °C the 2 that didn't grow below that, and the 7 that didn't decompose (1 with graphite).", "Against the tabulated enthalpies of 26 whole reactions of 12 precursors (halides, carbonyls and RuO₄), for each molecule of precursor, the mean absolute error was 1.57 eV (47% of the mean size) in rev-vdW-DF2, 1.59 (47%) in r²SCAN+rVV10, 1.94 (57%) in optB88-vdW and 1.76 (52%) in RPBE. Every one was too far uphill in every method, so the methods' spread doesn't show this error. VASP repeated three of them in all but RPBE, and was a further 0.05 to 0.36 eV uphill (2% to 13% of the error). In rev-vdW-DF2, 93 differences between them of over 0.3 eV (5.1 on average) were 15% off, and 95% had the right sign. So rev-vdW-DF2 missed our pass mark (0.5 eV and 15%). For 3 that burn two precursors' ligands, the mean absolute error was 5.53 eV (8.9% of the mean size) in rev-vdW-DF2, 4.46 (7.1%) in r²SCAN+rVV10, 5.67 (9.1%) in optB88-vdW and 4.88 (7.8%) in RPBE. So rev-vdW-DF2 missed our pass mark (the same).", "Against 15 barriers of small molecules on Ru, Rh, Ir and NiAl, derived from measurements (three are those of functionals that match molecular beams, one of them RPBE), the mean absolute error was 0.41 eV (46% of the mean size) in rev-vdW-DF2, 0.50 (55%) in r²SCAN+rVV10, 0.35 (39%) in optB88-vdW and 0.16 (18%) in RPBE. On average rev-vdW-DF2 put the 7 from the gas 0.56 eV (77%) too low, the 5 splittings on the surface 0.29 eV (31%) too low and the 3 recombinations 0.28 eV (22%) too high. In rev-vdW-DF2, 29 differences between them of over 0.2 eV (0.87 on average) were 58% off, and 86% had the right sign. So rev-vdW-DF2 missed our pass mark (0.2 eV and 25%, with differences under 50% off and 85% right in sign). RPBE met it. Trends between faces are barely tested. No measured case had a halogen, a precursor or a large ligand, or was on Mo or a silicide.", "Against 9 binding energies of H, O and small molecules on Ru, Rh and Ir, derived from measurements, the mean absolute error was 0.33 eV (29% of the mean size) in rev-vdW-DF2, 0.49 (43%) in r²SCAN+rVV10, 0.33 (29%) in optB88-vdW and 0.29 (25%) in RPBE. In rev-vdW-DF2, all of them were too strong. RPBE's error is mostly that of NH₃ and two alkanes, which it binds too weakly or not at all. In rev-vdW-DF2, 7 differences between them of over 0.2 eV (0.61 on average) were 25% off, and 100% had the right sign. So rev-vdW-DF2 missed our pass mark (0.2 eV and 25%, with differences under 50% off and 85% right in sign). Trends between faces are barely tested. No measured case had a halogen, a precursor or a large ligand, or was on Mo or a compound."], "this_network": {"fragments": 54, "steps": {"with a saddle": 71, "with no saddle on their lowest proposed path": 9, "with an estimated top": 6, "dropped, since a fragment of theirs falls apart by itself": 1}, "layers": 12}, "how_steps_are_given": "Each functional's list is the reaction energy and the barrier (electronic, in eV), and log10 of the rate constant per second at 200, 300 and 400 °C. All are for the bare face, and count from reactants that lie apart, so crowding changes them. A rate is the constant times each reactant's coverage, and a landing's is for one site at its dose's pressure. The bonds and the prefactor are rev-vdW-DF2's, and the prefactor goes with the electronic barrier at 300 °C. The lists of fastest steps rank only scissions, chosen transfers and desorption, and not additions or most other reverse steps, which may be faster.", "cycle": {"simulation": "rev-vdW-DF2's at 400 °C", "outcome": "etching, with solid TiC favoured", "route": "A closed route for one unit of film, which doesn't run at any useful rate. It's pieced together from the commonest steps in any of that simulation's cycles, with a preference for taking up a co-reactant and for ordinary by-products.", "net": {"reaction": "5 Ti(CH3)Cl3(g) + 3 SiCl4(g) + 11 H2(g) → Ti5Si3(s) + 5/2 C2H4(g) + 27 HCl(g)", "electronic energy, and free energy at 200, 300 and 400 °C with each gas at 1 bar, in eV": {"rev-vdW-DF2": [23.19, 16.23, 14.83, 13.45], "r²SCAN+rVV10": [25.1, 18.14, 16.74, 15.36], "optB88-vdW": [25.14, 18.18, 16.78, 15.4], "RPBE": [22.38, 15.42, 14.02, 12.64]}, "agreement": "The functionals agree on the sign at 300 °C, where they differ by up to 2.76 eV, or 18% of its mean size.", "by_other_methods": {"about": "Enthalpy at 298 K, partly from measurement. The gases and the solid's free atoms are in each method, in Gaussians, with rev-vdW-DF2's vibrations. The atoms condense by their elements' measured enthalpies of sublimation (CRC Handbook, 2000), and a compound forms from its elements in rev-vdW-DF2. It has no spin–orbit coupling, whose lowering of a heavy atom would put deposition further downhill. No rate or simulation uses it. Against the tabulated enthalpies of 12 reductions of gaseous halides and oxides by H₂, the mean absolute error was 0.46 eV (20% of the mean size) in ωB97M-V, 0.55 (23%) in ωB97M(2) and 0.35 (15%) in CCSD(T). So ωB97M-V missed our pass mark (0.5 eV and 15%). On the 26 reactions by which the slabs' methods were checked, the mean absolute error was 0.72 eV (21% of the mean size) in ωB97M-V, 0.85 (25%) in ωB97M(2) and 0.32 (9.4%) in CCSD(T). On the 3 that burn ligands, the mean absolute error was 1.68 eV (2.7% of the mean size) in ωB97M-V, 1.68 (2.7%) in ωB97M(2) and 0.32 (2.1%) in CCSD(T) (on the 1 that gave a value). No scored case had Rh or Ir.", "enthalpy_at_25_°C_eV": {"CCSD(T)": 20.54, "ωB97M-V": 18.82, "ωB97M(2)": 20.06}}}, "doses": [{"dose": "Ti(CH3)Cl3", "sum": "8 Ti5Si4(s) + 5 Ti(CH3)Cl3(g) → 9 Ti5Si3(s) + 5 SiCl3* + 5/2 C2H4(g) + 5 H*", "steps": [{"step": "Ti(CH3)Cl3(g) → Ti(CH3)Cl3*", "times": "5", "rev-vdW-DF2": [-2.87, 0.0, 3.8, 3.8, 3.7], "r²SCAN+rVV10": [-3.0, 0.0, 3.8, 3.8, 3.7], "optB88-vdW": [-2.83, 0.0, 3.8, 3.8, 3.7], "RPBE": [-1.39, 0.0, 3.8, 3.8, 3.7]}, {"step": "Ti(CH3)Cl3* → TiCl3* + CH3*", "times": "5", "rev-vdW-DF2": [-1.97, 0.21, 11.5, 11.8, 12.0], "r²SCAN+rVV10": [-2.03, 0.27, 10.9, 11.3, 11.6], "optB88-vdW": [-1.88, 0.24, 11.2, 11.6, 11.8], "RPBE": [-1.68, 0.58, 7.6, 8.6, 9.3], "bonds_at_the_saddle": "Ti–C 2.82 Å", "log10_prefactor": 13.7}, {"step": "TiCl3* → TiCl2* + Cl*", "times": "5", "rev-vdW-DF2": [-0.57, 0.37, 8.7, 9.4, 9.8], "r²SCAN+rVV10": [-0.56, 0.42, 8.2, 8.9, 9.5], "optB88-vdW": [-0.53, 0.37, 8.7, 9.4, 9.8], "RPBE": [-0.45, 0.43, 8.0, 8.8, 9.4], "bonds_at_the_saddle": "Ti–Cl 2.91 Å", "log10_prefactor": 12.6}, {"step": "TiCl2* → TiCl* + Cl*", "times": "5", "rev-vdW-DF2": [-0.51, 0.35, 9.0, 9.6, 10.1], "r²SCAN+rVV10": [-0.51, 0.39, 8.6, 9.3, 9.8], "optB88-vdW": [-0.47, 0.33, 9.1, 9.7, 10.2], "RPBE": [-0.37, 0.38, 8.7, 9.4, 9.8], "bonds_at_the_saddle": "Ti–Cl 2.83 Å", "log10_prefactor": 12.7}, {"step": "Ti5Si4(s) → Ti5Si3(s) + Si*", "times": "8", "reaction_energy_eV": {"rev-vdW-DF2": 0.73, "r²SCAN+rVV10": 0.78, "optB88-vdW": 0.71, "RPBE": 0.79}}, {"step": "TiCl* → Ti* + Cl*", "times": "5", "rev-vdW-DF2": [-0.4, 0.46, 7.8, 8.6, 9.2], "r²SCAN+rVV10": [-0.39, 0.51, 7.3, 8.2, 8.9], "optB88-vdW": [-0.36, 0.46, 7.8, 8.6, 9.2], "RPBE": [-0.2, 0.54, 7.0, 8.0, 8.7], "bonds_at_the_saddle": "Ti–Cl 2.94 Å", "log10_prefactor": 12.7}, {"step": "CH3* → CH2* + H*", "times": "5", "rev-vdW-DF2": [-0.64, 1.09, 3.4, 5.2, 6.5], "r²SCAN+rVV10": [-0.66, 1.12, 3.1, 4.9, 6.2], "optB88-vdW": [-0.59, 1.14, 2.8, 4.7, 6.1], "RPBE": [-0.45, 1.13, 2.9, 4.8, 6.1], "bonds_at_the_saddle": "C–H 1.54 Å", "log10_prefactor": 14.8}, {"step": "2 CH2* → C2H4*", "times": "5/2", "rev-vdW-DF2": [0.51, 1.75, -7.0, -3.7, -1.3], "r²SCAN+rVV10": [0.52, 1.85, -8.0, -4.5, -2.1], "optB88-vdW": [0.42, 1.67, -6.2, -3.0, -0.8], "RPBE": [0.17, 1.54, -4.8, -1.8, 0.2], "bonds_at_the_saddle": "C–C 2.28 Å", "log10_prefactor": 11.7}, {"step": "C2H4* → C2H4(g)", "times": "5/2", "rev-vdW-DF2": [1.95, 1.95, -3.6, 0.0, 2.5], "r²SCAN+rVV10": [2.11, 2.11, -5.4, -1.5, 1.2], "optB88-vdW": [1.86, 1.86, -2.7, 0.7, 3.1], "RPBE": [1.07, 1.07, 5.8, 7.7, 9.1], "log10_prefactor": 17.1}, {"step": "Cl* + Si* → SiCl*", "times": "5", "rev-vdW-DF2": [1.47, 1.53, -2.9, -0.1, 1.9], "r²SCAN+rVV10": [1.6, 1.68, -4.5, -1.4, 0.8], "optB88-vdW": [1.46, 1.49, -2.5, 0.3, 2.2], "RPBE": [1.27, 1.33, -0.8, 1.6, 3.4], "bonds_at_the_saddle": "Si–Cl 2.59 Å", "log10_prefactor": 13.3}, {"step": "SiCl* + Cl* → SiCl2*", "times": "5", "rev-vdW-DF2": [0.86, 1.5, -3.2, -0.4, 1.5], "r²SCAN+rVV10": [0.87, 1.5, -3.3, -0.5, 1.5], "optB88-vdW": [0.82, 1.42, -2.3, 0.3, 2.1], "RPBE": [0.66, 1.11, 0.9, 3.0, 4.5], "bonds_at_the_saddle": "Si–Cl 3.13 Å", "log10_prefactor": 12.7}, {"step": "SiCl2* + Cl* → SiCl3*", "times": "5", "rev-vdW-DF2": [1.49, 2.11, -9.3, -5.4, -2.6], "r²SCAN+rVV10": [1.47, 2.27, -11.0, -6.7, -3.8], "optB88-vdW": [1.48, 2.07, -8.8, -5.0, -2.3], "RPBE": [1.27, 1.94, -7.4, -3.8, -1.3], "bonds_at_the_saddle": "Si–Cl 3.09 Å", "log10_prefactor": 13.2}, {"step": "Ti* → Ti(s)", "times": "5", "reaction_energy_eV": {"rev-vdW-DF2": 0.0, "r²SCAN+rVV10": -0.03, "optB88-vdW": -0.03, "RPBE": 0.03}}, {"step": "5/3 Ti(s) + Si* → 1/3 Ti5Si3(s)", "times": "3", "reaction_energy_eV": {"rev-vdW-DF2": -1.81, "r²SCAN+rVV10": -2.02, "optB88-vdW": -1.73, "RPBE": -1.91}}]}, {"dose": "SiCl4", "sum": "Ti5Si4(s) + 3 SiCl4(g) → Ti5Si3(s) + 4 SiCl3*", "steps": [{"step": "SiCl4(g) → SiCl4*", "times": "3", "rev-vdW-DF2": [-2.35, 0.0, 4.8, 4.8, 4.7], "r²SCAN+rVV10": [-2.31, 0.0, 4.8, 4.8, 4.7], "optB88-vdW": [-2.35, 0.0, 4.8, 4.8, 4.7], "RPBE": [-0.93, 0.0, 4.8, 4.8, 4.7]}, {"step": "SiCl4* → SiCl3* + Cl*", "times": "3", "rev-vdW-DF2": [-2.46, 0.02, 12.2, 12.2, 12.3], "r²SCAN+rVV10": [-2.62, 0.03, 12.1, 12.1, 12.1], "optB88-vdW": [-2.39, 0.0, 12.3, 12.3, 12.3], "RPBE": [-2.21, 0.0, 12.3, 12.3, 12.3], "bonds_at_the_saddle": "Cl–Si 2.79 Å", "log10_prefactor": 12.4}, {"step": "Ti5Si4(s) → Ti5Si3(s) + Si*", "values": "as above"}, {"step": "Cl* + Si* → SiCl*", "values": "as above"}, {"step": "SiCl* + Cl* → SiCl2*", "values": "as above"}, {"step": "SiCl2* + Cl* → SiCl3*", "values": "as above"}]}, {"dose": "H2", "sum": "9 Ti5Si3(s) + 9 SiCl3* + 11 H2(g) + 5 H* → 9 Ti5Si4(s) + 27 HCl(g)", "steps": [{"step": "SiCl3* → SiCl2* + Cl*", "times": "9", "rev-vdW-DF2": [-1.49, 0.63, 6.4, 7.5, 8.3], "r²SCAN+rVV10": [-1.47, 0.8, 4.5, 6.0, 7.0], "optB88-vdW": [-1.48, 0.59, 6.8, 7.8, 8.6], "RPBE": [-1.27, 0.67, 5.9, 7.2, 8.0], "bonds_at_the_saddle": "Si–Cl 3.09 Å", "log10_prefactor": 13.0}, {"step": "H2(g) → H2*", "times": "11", "rev-vdW-DF2": [-0.38, 0.0, 5.8, 5.7, 5.7], "r²SCAN+rVV10": [-0.42, 0.0, 5.8, 5.7, 5.7], "optB88-vdW": [-0.36, 0.0, 5.8, 5.7, 5.7], "RPBE": [-0.17, 0.0, 5.6, 5.5, 5.4]}, {"step": "SiCl2* + H* → SiHCl2*", "times": "9", "rev-vdW-DF2": [0.97, 1.25, 0.1, 2.4, 4.1], "r²SCAN+rVV10": [0.96, 1.4, -1.5, 1.1, 2.9], "optB88-vdW": [0.98, 1.23, 0.3, 2.6, 4.2], "RPBE": [0.89, 1.31, -0.5, 1.9, 3.6], "bonds_at_the_saddle": "Si–H 2.10 Å", "log10_prefactor": 13.4}, {"step": "SiHCl2* + H* → SiH2Cl2*", "times": "9", "rev-vdW-DF2": [1.22, 1.61, -4.0, -1.1, 1.0], "r²SCAN+rVV10": [1.27, 1.71, -5.1, -2.0, 0.3], "optB88-vdW": [1.19, 1.6, -3.9, -1.0, 1.1], "RPBE": [1.01, 1.45, -2.3, 0.4, 2.2], "bonds_at_the_saddle": "Si–H 2.19 Å", "log10_prefactor": 13.1}, {"step": "SiH2Cl2* → SiH2Cl* + Cl*, with no saddle by assumption", "times": "9", "note": "Many starts of SiH2Cl2* fell apart as they relaxed on the learned potential PET-MAD, so the simulation lets it split and rejoin with no saddle, beside any path that has one. DFT didn't test that.", "reaction_energy_eV": {"rev-vdW-DF2": -1.69, "r²SCAN+rVV10": -1.73, "optB88-vdW": -1.67, "RPBE": -1.35}}, {"step": "SiH2Cl* → SiHCl* + H*", "times": "9", "rev-vdW-DF2": [-0.84, 0.37, 9.3, 9.9, 10.4], "r²SCAN+rVV10": [-0.84, 0.53, 7.6, 8.6, 9.2], "optB88-vdW": [-0.83, 0.37, 9.3, 10.0, 10.4], "RPBE": [-0.76, 0.51, 7.8, 8.7, 9.4], "bonds_at_the_saddle": "Si–H 2.04 Å", "log10_prefactor": 13.2}, {"step": "SiHCl* → SiCl* + H*", "times": "9", "rev-vdW-DF2": [-0.52, 0.72, 5.5, 6.8, 7.7], "r²SCAN+rVV10": [-0.53, 0.81, 4.5, 6.0, 7.0], "optB88-vdW": [-0.5, 0.77, 5.0, 6.4, 7.3], "RPBE": [-0.45, 0.79, 4.7, 6.2, 7.2], "bonds_at_the_saddle": "Si–H 2.17 Å", "log10_prefactor": 13.1}, {"step": "SiCl* → Cl* + Si*", "times": "9", "rev-vdW-DF2": [-1.47, 0.06, 11.9, 12.0, 12.0], "r²SCAN+rVV10": [-1.6, 0.08, 11.6, 11.8, 11.9], "optB88-vdW": [-1.46, 0.03, 12.1, 12.2, 12.2], "RPBE": [-1.27, 0.06, 11.9, 12.0, 12.0], "bonds_at_the_saddle": "Si–Cl 2.59 Å", "log10_prefactor": 12.5}, {"step": "H2* + Cl* → HCl* + H*", "times": "27", "note": "Its top isn't a converged saddle, but is held where a learned potential's was.", "rev-vdW-DF2": [1.39, 1.59, -3.3, -0.6, 1.4], "r²SCAN+rVV10": [1.4, 1.61, -3.5, -0.7, 1.2], "optB88-vdW": [1.4, 1.6, -3.5, -0.7, 1.3], "RPBE": [1.17, 1.42, -1.5, 1.0, 2.7], "log10_prefactor": 13.4}, {"step": "HCl* → HCl(g)", "times": "27", "rev-vdW-DF2": [0.48, 0.48, 9.7, 10.4, 10.9], "r²SCAN+rVV10": [0.53, 0.53, 9.2, 10.0, 10.6], "optB88-vdW": [0.49, 0.49, 9.6, 10.4, 10.9], "RPBE": [0.08, 0.08, 13.0, 13.1, 13.1], "log10_prefactor": 14.7}, {"step": "2 H* → H2*", "times": "16", "rev-vdW-DF2": [2.3, 2.41, -12.1, -7.6, -4.4], "r²SCAN+rVV10": [2.49, 2.59, -14.1, -9.2, -5.8], "optB88-vdW": [2.28, 2.4, -12.1, -7.5, -4.4], "RPBE": [2.16, 2.29, -10.9, -6.5, -3.5], "bonds_at_the_saddle": "H–H 0.84 Å", "log10_prefactor": 13.6}, {"step": "Ti5Si3(s) + Si* → Ti5Si4(s)", "times": "9", "reaction_energy_eV": {"rev-vdW-DF2": -0.73, "r²SCAN+rVV10": -0.78, "optB88-vdW": -0.71, "RPBE": -0.79}}]}]}, "competing_reactions": {"fastest_steps_of_each_reactant_and_ligand": {"Ti(CH3)Cl3*": [{"step": "Ti(CH3)Cl3* → Ti(CH3)Cl2* + Cl*, with no saddle by assumption", "note": "Many starts of Ti(CH3)Cl3* fell apart as they relaxed on the learned potential PET-MAD, so the simulation lets it split and rejoin with no saddle, beside any path that has one. DFT didn't test that.", "reaction_energy_eV": {"rev-vdW-DF2": -1.91, "r²SCAN+rVV10": -1.98, "optB88-vdW": -1.83, "RPBE": -1.64}}, {"step": "Ti(CH3)Cl3* → TiCl3* + CH3*", "values": "as above"}, {"step": "Ti(CH3)Cl3* → Ti(CH3)Cl2* + Cl*", "rev-vdW-DF2": [-1.91, 0.13, 11.5, 11.7, 11.9], "r²SCAN+rVV10": [-1.98, 0.13, 11.4, 11.7, 11.8], "optB88-vdW": [-1.83, 0.13, 11.5, 11.7, 11.9], "RPBE": [-1.64, 0.17, 11.1, 11.4, 11.6], "bonds_at_the_saddle": "Ti–Cl 2.68 Å", "log10_prefactor": 12.8}, {"step": "Ti(CH3)Cl3* → Ti(CH3)Cl3(g)", "rev-vdW-DF2": [2.87, 2.87, -11.3, -6.2, -2.6], "r²SCAN+rVV10": [3.0, 3.0, -12.7, -7.4, -3.6], "optB88-vdW": [2.83, 2.83, -10.8, -5.8, -2.3], "RPBE": [1.39, 1.39, 4.5, 6.9, 8.5], "log10_prefactor": 19.1}], "SiCl4*": [{"step": "SiCl4* → SiCl3* + Cl*", "values": "as above"}, {"step": "SiCl4* → SiCl4(g)", "rev-vdW-DF2": [2.35, 2.35, -8.3, -4.1, -1.2], "r²SCAN+rVV10": [2.31, 2.31, -7.9, -3.8, -0.9], "optB88-vdW": [2.35, 2.35, -8.2, -4.1, -1.1], "RPBE": [0.93, 0.93, 6.8, 8.4, 9.4], "log10_prefactor": 16.6}], "H2*": [{"step": "H2* → 2 H*", "rev-vdW-DF2": [-2.3, 0.1, 11.6, 11.7, 11.8], "r²SCAN+rVV10": [-2.49, 0.1, 11.6, 11.8, 11.9], "optB88-vdW": [-2.28, 0.12, 11.4, 11.6, 11.7], "RPBE": [-2.16, 0.12, 11.4, 11.6, 11.7], "bonds_at_the_saddle": "H–H 0.84 Å", "log10_prefactor": 12.7}, {"step": "H2* → H2(g)", "rev-vdW-DF2": [0.38, 0.38, 10.9, 11.4, 11.8], "r²SCAN+rVV10": [0.42, 0.42, 10.5, 11.1, 11.5], "optB88-vdW": [0.36, 0.36, 11.2, 11.7, 12.0], "RPBE": [0.17, 0.17, 13.0, 13.1, 13.1], "log10_prefactor": 14.8}, {"step": "H2* + Cl* → HCl* + H*", "values": "as above"}], "CH3*": [{"step": "CH3* → CH2* + H*", "values": "as above"}, {"step": "CH3* → CH3(g)", "rev-vdW-DF2": [3.22, 3.22, -16.3, -10.5, -6.4], "r²SCAN+rVV10": [3.15, 3.15, -15.5, -9.9, -5.9], "optB88-vdW": [3.12, 3.12, -15.3, -9.7, -5.7], "RPBE": [2.5, 2.5, -8.7, -4.2, -1.1], "log10_prefactor": 17.8}]}, "the_precursor_alone": {"about": "One dose and purge of the precursor on the clean face at 400 °C, in rev-vdW-DF2's simulation.", "gases_given_off_less_taken_up_per_nm2": {"Ti(CH3)Cl3(g)": -32, "TiCl3(g)": 21, "CH3(g)": 16, "H2(g)": 14, "TiCl4(g)": 8.2, "C2H2(g)": 0.33, "C2H4(g)": 0.21}, "left_on_each_nm2": {"C2H2*": 6.5, "Ti*": 2.7, "H*": 2.2, "C*": 0.73, "C2*": 0.14}, "doubt": "For its gases to leave at 400 °C, the model's crowding has to weaken their binding: TiCl3's by at least 1.8 eV and C2H2's by at least 1.9 eV. On a real face they may stay, or react in another way.", "one_of_its_routes": "Ti(CH3)Cl3(g) → TiCl3(g) + CH3(g)", "steps": [{"step": "Ti(CH3)Cl3(g) → Ti(CH3)Cl3*", "values": "as above"}, {"step": "Ti(CH3)Cl3* → TiCl3* + CH3*", "values": "as above"}, {"step": "TiCl3* → TiCl3(g)", "rev-vdW-DF2": [4.34, 4.34, -27.5, -19.6, -14.1], "r²SCAN+rVV10": [4.35, 4.35, -27.6, -19.7, -14.2], "optB88-vdW": [4.25, 4.25, -26.5, -18.8, -13.4], "RPBE": [2.93, 2.93, -12.5, -7.3, -3.6], "log10_prefactor": 18.5}, {"step": "CH3* → CH3(g)", "values": "as above"}]}, "by_thermodynamics": {"about": "Each reactant's most favourable overall reaction by itself or with the film, whatever its rate, among the calculated solids and this network's gases, by rev-vdW-DF2's free energy at 300 °C.", "Ti(CH3)Cl3": {"reaction": "12/5 Ti5Si3(s) + Ti(CH3)Cl3(g) → 9/5 Ti5Si4(s) + 3/2 TiCl2(s) + 3/2 TiH2(s) + TiC(s)", "electronic energy, and free energy at 200, 300 and 400 °C with each gas at 1 bar, in eV": {"rev-vdW-DF2": [-3.57, -2.24, -1.94, -1.65], "r²SCAN+rVV10": [-3.65, -2.32, -2.02, -1.72], "optB88-vdW": [-3.82, -2.49, -2.19, -1.9], "RPBE": [-0.8, 0.52, 0.82, 1.12]}, "agreement": "The functionals disagree on the sign at 300 °C, where they differ by up to 3.01 eV, or 173% of its mean size."}, "SiCl4": {"reaction": "13/5 Ti5Si3(s) + SiCl4(g) → 11/5 Ti5Si4(s) + 2 TiCl2(s)", "electronic energy, and free energy at 200, 300 and 400 °C with each gas at 1 bar, in eV": {"rev-vdW-DF2": [-3.68, -2.5, -2.27, -2.05], "r²SCAN+rVV10": [-3.76, -2.58, -2.35, -2.12], "optB88-vdW": [-3.99, -2.81, -2.58, -2.36], "RPBE": [-1.51, -0.33, -0.11, 0.12]}, "agreement": "The functionals agree on the sign at 300 °C, where they differ by up to 2.47 eV, or 135% of its mean size."}, "H2": "none"}, "decomposition_in_the_gas": {"method": "Single points in Gaussian bases in our DFT code, on PBE0-D3(BJ) structures, for the single steps that a search with the learned potential OrbMol-v2 found likeliest. Saddles have transition-state theory's rates, and bonds that break without one a ceiling, from rejoining at every collision. The rates are for 10 Pa of the vapour in 100 Pa of N2, and are forward ones alone, so less is lost where the products rejoin. Surfaces, chains and routes of several steps aren't counted, and can be far faster. Against 5 measured rates of silanes' and aluminium alkyls' eliminations at high pressure, the rates were off by a mean factor of 18.1 in ωB97M-V, 19.8 in PBE0-D3(BJ) and 86.0 in r²SCAN-D4. As free-energy barriers, in ωB97M-V, 8 differences between them of over 0.2 eV (0.68 on average) were 29% off, and 100% had the right sign. So ωB97M-V missed our pass mark (tenfold, with differences under 50% off and 85% right in sign). No transition metal's rate was checked, nor the slowing at low pressure. These rates aren't in the simulation.", "Ti(CH3)Cl3": {"fastest_at_400_°C": "Ti(CH3)Cl3 → TiCl3 + CH3", "log10 of a ceiling on the calculated channels' forward rate per second at 200, 300 and 400 °C": {"ωB97M-V": [-5.4, -1.9, 0.3], "PBE0-D3(BJ)": [-5.9, -2.3, 0.0], "r²SCAN-D4": [-7.2, -3.2, -0.7], "ωB97M(2)": [-7.0, -3.1, -0.6], "CCSD(T)": [-7.2, -3.2, -0.7]}}, "SiCl4": {"fastest_at_400_°C": "SiCl4 → SiCl3 + Cl", "log10 of a ceiling on the calculated channels' forward rate per second at 200, 300 and 400 °C": {"ωB97M-V": [-33.7, -25.2, -19.3], "PBE0-D3(BJ)": [-31.8, -23.6, -18.0], "r²SCAN-D4": [-31.6, -23.5, -17.9], "ωB97M(2)": [-33.3, -24.9, -19.1], "CCSD(T)": [-32.7, -24.4, -18.6]}}, "H2": {"fastest_at_400_°C": "H2 → 2 H", "log10 of a ceiling on the calculated channels' forward rate per second at 200, 300 and 400 °C": {"ωB97M-V": [-39.8, -31.6, -25.8], "PBE0-D3(BJ)": [-38.0, -30.1, -24.5], "r²SCAN-D4": [-39.4, -31.3, -25.6], "ωB97M(2)": [-39.8, -31.6, -25.8], "CCSD(T)": [-40.2, -31.9, -26.1]}}}}, "simulated_growth": {"about": "Simulated every 25 °C. Growth is the metal's atoms a nm² in the last cycle, and counts from 0.15. It's unlimited, as in chemical vapour deposition, if it's over 30 or if a dose of the precursor by itself still deposits over a quarter as much after 200 to 1,900 s of it, on the shared steps, which lack any traps or routes that this cycle's add. That deposit may then still be changing, by tenfold or more. What one reactant deposits otherwise is named at about that share, and etching is a net loss of the metal. Such rates assume an endless supply of gas. Self-limited growth needn't be saturated, since the cycle may clear the residues that stop a reactant by itself. A window is where growth is self-limited, the metal's share of the deposit is within 9 at.% of the film's, the precursor doesn't go on depositing with its residues, and no foreign solid is named. One is named only if it's favoured at the end of every dose (in unlimited growth, of the precursor's), among the elements and the incomplete set of compounds, nearly all binary, that were calculated. The face also has to hold over one atom a nm² of each of its foreign elements, even if only in whole ligands, so a solid may be favoured within a window too. Of several, the one that gains most for each of its atoms is named, though another may be more stable. All four functionals put every checked deposition from a halide, a carbonyl or RuO4 too far uphill, by about half of its enthalpy's mean size, so a lack of growth, or etching, may be false even where they agree.", "doubt": "Any metal from the precursor by itself grows at this compound face's rates, though it would soon cover the face, so such growth may be false. The precursor's carbon has no sink in the model's main runs, so any that stays shuts the face, and limits the growth by assumption. A lack of deposition by the precursor alone, or a window's upper end, is therefore no sign that it's stable. In the other limit, if its carbon can also become graphite with no barrier, which may be too easy, the precursor alone first goes on depositing at 425 °C in rev-vdW-DF2. Only bare C atoms and chains become graphite, so any other fragments can jam the face, and delay that by over 100 K. TiCl3 leaves as fast as its vapour pressure in the model allows at 200 °C in r²SCAN+rVV10. That rate is an upper bound, and the pressure can be several powers of ten off, so any etching, onset or end of growth there is unsure. Up to 400 °C the film is etched as TiCl4 in only some functionals (250 to 275 °C in rev-vdW-DF2; 250 to 275 °C in optB88-vdW; 300 to 375 °C in RPBE), so that may be their error. Up to 400 °C the film is etched as TiCl3 in only some functionals (400 °C in rev-vdW-DF2; 375 to 400 °C in optB88-vdW; 400 °C in RPBE), so that may be their error. Near or below the simulated amounts of C*, DFT's layers rebuild the face or react, so their saturation is unsure, and a real face may go on reacting.", "rev-vdW-DF2": {"outcomes": {"50 to 225 °C": "no growth of Ti5Si3, with solid TiC favoured", "250 to 275 °C": "etching, with solid TiC favoured", "300 to 375 °C": "no growth of Ti5Si3, with solid TiC favoured", "400 to 450 °C": "etching, with solid TiC favoured", "475 °C": "etching, with solid TiC favoured; a dose converts or removes nearly all of the main solid within reach, so the amounts may depend on that assumed depth", "500 °C": "etching, with solid C favoured; a dose converts or removes nearly all of the main solid within reach, so the amounts may depend on that assumed depth", "525 to 650 °C": "etching, with solid C favoured; a dose converts or removes nearly all of the main solid within reach, so the amounts may depend on that assumed depth; the precursor by itself deposits more if its residues can form Ti2C"}, "°C": [100, 150, 200, 250, 300, 350, 400], "Ti in a cycle": [0, -0.0061, -0.019, -0.16, -0.11, -0.036, -0.26], "Si in a cycle": [0, 0, -0.012, -0.094, -0.066, -0.028, -0.16], "Ti from the precursor alone, with no sink for its carbon": [0, 0, 0, 0, 0, 0, 0], "Ti from the precursor alone, if its residues can form solids, and its carbon graphite, with no barrier": [0, 0, 0, 0, 0, 0, 0.073], "still_changing_in_the_last_cycle": "325 to 350 and 450 to 475 °C", "where_the_film_loses_almost_only_Si,_which_can't_last": "175 °C", "C left in broken ligands by its first dose": [2.2, 2.2, 2.8, 8.7, 9.1, 9.7, 14], "at_375_°C_where_the_cycles_give_no_growth": {"left_on_each_nm2": {"C*": 5.7, "SiCl3*": 2.8, "C2*": 2.5}}}, "r²SCAN+rVV10": {"outcomes": {"50 to 450 °C": "no growth of Ti5Si3, with solid TiC favoured", "475 °C": "etching, with solid TiC favoured", "500 to 525 °C": "etching, with solid TiC favoured; the precursor by itself deposits more if its residues can form TiC", "550 °C": "etching, with solid TiC favoured; a dose converts or removes nearly all of the main solid within reach, so the amounts may depend on that assumed depth; the precursor by itself deposits more if its residues can form Ti8C5", "575 to 625 °C": "etching, with solid C favoured; a dose converts or removes nearly all of the main solid within reach, so the amounts may depend on that assumed depth; the precursor by itself deposits more if its residues can form Ti2C", "650 °C": "etching, with solid C favoured; a dose converts or removes nearly all of the main solid within reach, so the amounts may depend on that assumed depth; the precursor by itself deposits more if its residues can form Ti8C5"}, "°C": [100, 150, 200, 250, 300, 350, 400], "Ti in a cycle": [0, 0, 0, -0.024, -0.14, -0.071, -0.015], "Si in a cycle": [0, 0, 0, -0.014, -0.087, -0.043, -0.0095], "Ti from the precursor alone, with no sink for its carbon": [0, 0, 0, 0, 0, 0, 0], "Ti from the precursor alone, if its residues can form solids, and its carbon graphite, with no barrier": [0, 0, 0, 0, 0, 0, 0.0063], "still_changing_in_the_last_cycle": "225 °C", "C left in broken ligands by its first dose": [2.2, 2.2, 2.3, 6.1, 9.0, 9.2, 9.8]}, "optB88-vdW": {"outcomes": {"50 to 225 °C": "no growth of Ti5Si3, with solid TiC favoured", "250 to 275 °C": "etching, with solid TiC favoured", "300 to 350 °C": "no growth of Ti5Si3, with solid TiC favoured", "375 to 400 °C": "etching, with solid TiC favoured; the precursor by itself deposits more if its residues can form Ti2C", "425 °C": "etching, with solid TiC favoured; a dose converts or removes nearly all of the main solid within reach, so the amounts may depend on that assumed depth; the precursor by itself deposits more if its residues can form Ti8C5", "450 to 650 °C": "etching, with solid C favoured; a dose converts or removes nearly all of the main solid within reach, so the amounts may depend on that assumed depth; the precursor by itself deposits more if its residues can form Ti8C5"}, "°C": [100, 150, 200, 250, 300, 350, 400], "Ti in a cycle": [0, 0, -0.031, -0.19, -0.13, -0.09, -0.66], "Si in a cycle": [0, 0, -0.019, -0.12, -0.076, -0.055, -0.4], "Ti from the precursor alone, with no sink for its carbon": [0, 0, 0, 0, 0, 0, 0.015], "the same if its residues can form solids": [0, 0, 0, 0, 0, 0, 0.95], "Ti from the precursor alone, if its residues can form solids, and its carbon graphite, with no barrier": [0, 0, 0, 0, 0, 0, 0.93], "still_changing_in_the_last_cycle": "175 °C", "C left in broken ligands by its first dose": [2.2, 2.2, 2.8, 9.2, 9.1, 9.8, 13], "at_350_°C_where_the_cycles_give_no_growth": {"left_on_each_nm2": {"C*": 5.9, "H*": 2.2, "C2*": 2.0}}}, "RPBE": {"outcomes": {"50 to 225 °C": "no growth of Ti5Si3", "250 °C": "no growth of Ti5Si3, with solid TiC favoured", "275 to 300 °C": "etching, with solid TiC favoured", "325 °C": "etching, with solid TiC favoured; the precursor by itself deposits more if its residues can form Ti2C", "350 °C": "etching, with solid TiC favoured; the precursor by itself deposits more if its residues can form Ti8C5", "375 °C": "etching, with solid TiC favoured; a dose converts or removes nearly all of the main solid within reach, so the amounts may depend on that assumed depth; the precursor by itself deposits more if its residues can form Ti8C5", "400 °C": "etching; a dose converts or removes nearly all of the main solid within reach, so the amounts may depend on that assumed depth; the precursor by itself deposits more if its residues can form TiC", "425 to 575 °C": "etching; a dose converts or removes nearly all of the main solid within reach, so the amounts may depend on that assumed depth", "600 °C": "etching, with solid C favoured; a dose converts or removes nearly all of the main solid within reach, so the amounts may depend on that assumed depth", "625 to 650 °C": "etching; a dose converts or removes nearly all of the main solid within reach, so the amounts may depend on that assumed depth"}, "°C": [100, 150, 200, 250, 300, 350, 400], "Ti in a cycle": [0, 0, -0.0061, -0.066, -0.43, -3.6, -9.4], "Si in a cycle": [0, 0, 0, -0.04, -0.26, -5.6], "Ti from the precursor alone, with no sink for its carbon": [0, 0, 0, 0, 0.03, 0, 0], "the same if its residues can form solids": [0, 0, 0, 0, 0.038, 2.4, 7.6], "Ti from the precursor alone, if its residues can form solids, and its carbon graphite, with no barrier": [0, 0, 0, 0, 0.038, 2.4, 7.6], "C left in broken ligands by its first dose": [2.2, 2.4, 2.8, 5.1, 7.8], "at_250_°C_where_the_cycles_give_no_growth": {"left_on_each_nm2": {"SiCl2*": 3.4, "H*": 2.2, "Si*": 0.059}}}, "rev-vdW-DF2, if every adsorbate crowds every other": {"50 to 250 °C": "no growth of Ti5Si3, with solid TiC favoured", "275 to 400 °C": "unlimited growth, off the film's composition, with solid TiC favoured", "425 to 650 °C": "unlimited growth, off the film's composition, with solid TiC favoured; the precursor by itself deposits more if its residues can form Ti2C"}, "rev-vdW-DF2, if a metal atom can join or leave the film with one halogen, as at a kink": {"50 to 225 °C": "no growth of Ti5Si3, with solid TiC favoured", "250 to 275 °C": "etching, with solid TiC favoured", "300 to 375 °C": "no growth of Ti5Si3, with solid TiC favoured", "400 to 425 °C": "etching, with solid TiC favoured", "450 to 475 °C": "etching, with solid TiC favoured; a dose converts or removes nearly all of the main solid within reach, so the amounts may depend on that assumed depth", "500 °C": "etching, with solid C favoured; a dose converts or removes nearly all of the main solid within reach, so the amounts may depend on that assumed depth", "525 to 650 °C": "etching, with solid C favoured; a dose converts or removes nearly all of the main solid within reach, so the amounts may depend on that assumed depth; the precursor by itself deposits more if its residues can form Ti2C"}}, "one_simulated_cycle": {"about": "Cycle 100 of rev-vdW-DF2's simulation at 400 °C, on each nm². Only the largest amounts are given.", "doses": [{"dose": "Ti(CH3)Cl3", "gases_given_off_less_taken_up": {"H2(g)": 0.016, "Ti(CH3)Cl3(g)": -0.014, "TiCl3(g)": 0.014, "SiCl4(g)": 0.0084, "C2H2(g)": 0.0068}, "left_after_its_purge": {"C*": 6.0, "SiCl3*": 2.4, "H*": 2.1, "C2*": 1.9, "SiCl2*": 0.92}, "change_in_solids": {}}, {"dose": "SiCl4", "gases_given_off_less_taken_up": {"SiCl2(g)": 0.72, "SiCl4(g)": -0.67, "TiCl3(g)": 0.17, "TiCl4(g)": 0.086, "SiHCl3(g)": 0.042}, "left_after_its_purge": {"C*": 6.0, "SiCl3*": 2.8, "H*": 2.1, "C2*": 1.9, "SiCl2*": 0.49}, "change_in_solids": {"Ti5Si3(s)": -0.17, "Ti5Si4(s)": 0.12}}, {"dose": "H2", "gases_given_off_less_taken_up": {"SiCl4(g)": 0.042, "H2(g)": -0.033, "SiHCl3(g)": 0.02}, "left_after_its_purge": {"C*": 6.0, "SiCl3*": 2.5, "H*": 2.1, "C2*": 1.9, "SiCl2*": 0.86}, "change_in_solids": {"Ti5Si3(s)": 0.11, "Ti5Si4(s)": -0.11}}]}, "simulated_window_up_to_400_°C": {"rev-vdW-DF2": "none", "r²SCAN+rVV10": "none", "optB88-vdW": "none", "RPBE": "none", "agreement": "No functional has one.", "rev-vdW-DF2, if every adsorbate crowds every other": "none", "rev-vdW-DF2, if a metal atom can join or leave the film with one halogen, as at a kink": "none"}}